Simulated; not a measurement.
{"material": "amorphous Al₂O₃", "defect": "Pb in place of Al", "method": "These results are calculated by density functional theory, in the hybrid HSE06 unless a key names another functional. The film is modelled by 6 periodic cells, with no surface, which were chosen from 8 for a low energy and a wide gap. First the learned potential PET-MAD-S 1.6 quenched them from the melt at about 60 K/ps, with springs to keep hot anions from pairing. r²SCAN then aged each by keeping whichever of over 100 local disturbances lowered it, and r²SCAN+rVV10 relaxed it to zero stress. Plain r²SCAN then relaxed its atoms once more. Each site is a random Al atom of a cell. The film only relaxes about the defect, and isn't melted or annealed with it, so an impurity that was there during growth may be bonded otherwise. Our plane-wave PAW DFT code relaxed each charge at fixed volume and spin, first in r²SCAN (500 eV) from distorted starts and from the neighbouring charges' structures, and then in HSE06 (450 eV) from the best of those, at the k-point (¼, ¼, ¼), with Γ too for the band edges. Spin–orbit coupling and zero-point motion are left out. Charged cells have Kumagai and Oba's correction, and vertical levels that of Gake et al., both in our own code, with the film's dielectric constants from perturbation theory in r²SCAN, at Γ in one to three of its cells.", "known_error": "In our tests, mostly on vacancies, H and main-group guests in oxides and nitrides, a site's thermodynamic level in HSE06 moved by 0.05 eV in VASP at the same structures (root mean square), by 0.2 in a cell four times as large, and by 0.2 with 60% more starts, which moved a mean of six sites by 0.1. Most hardly moved, and a few by 1 eV or more. Those starts moved HSE06's vertical levels by 0.4 eV, and formation energies in both HSE06 and r²SCAN by 0.2, apart from two sites in Si₃N₄. Where we compared them, HSE06's gaps of such cells lay from about 1.5 eV under measured ones (SiO₂ and AlN) to about 1 over (Nb₂O₅), so whether a level near an edge is in a real film's gap isn't settled.", "check_against_measurements": "In HSE06, eleven vertical levels in amorphous oxides were 0.9 eV from measured absorption, photoemission and detrapping energies (root mean square), which misses our bar of 0.6, though an absorption also has the attraction that these leave out. The error in a change was 1.2 eV, against 2.1 for predicting none. HSE06's thermodynamic levels in two silicate glasses failed against redox potentials in melts: under 80% of pairs were in order, and changes were worse than predicting none. A melt compensates each charge and these cells don't, and the errors follow the defect's charge, by about 1 eV for each unit.", "definitions": "A level is the Fermi level at which two relaxed charges are equal in energy, whatever barrier lies between them. A vertical level keeps the atoms of its first charge, and has no attraction between electron and hole. Each method's edges are its own highest filled and lowest empty levels of the same cell with nothing added. They can be tail states, and they and the film's own traps can lie on the miscoordinated atoms that a fast quench leaves. U is the level at which a charge gains an electron less that at which it loses one. It is given only at sites where every carrier is on or beside the defect, and the spin on the Pb changes in both steps with no bond between anions made or broken, so its mean needn't be the difference of the mean levels. A carrier counts as spread if under about half of it lies in a sphere of 15 atoms' volume. So small a cell can't hold a shallow, hydrogen-like state. A state with no unpaired electron is spin-restricted. Each method has its own state of each charge, which is the lowest that it found, except that one with a spread carrier has to be 0.7 eV lower to count, and one with a carrier trapped elsewhere 0.5 eV. Charges that weren't tried can be lower, as the film itself can trap further carriers. A bond is any contact within 0.45 Å of the covalent radii's sum that no third atom bridges at over 80°. Formation energies have the Fermi level at the method's own valence edge, and exchange atoms with fcc Pb and fcc Al. They leave out what the glass itself gained, where undoing the defect shows a gain. If the Pb held all the change, its formal valence would be the charge plus 3. An atom's spin or share is that in its Voronoi cell.", "charges_tried": ["+1", "0", "−1"], "site": "4 of 6", "place_angstrom": [10.08, 0.54, 0.66], "bonds_of_the_Al_that_was_there_in_r2scan": "O at 1.81, O at 1.87, O at 1.89, O at 1.89, O at 1.89, O at 2.31 Å", "the_host_cells_atoms_by_number_of_bonds_in_r2scan": {"Al": {"4": 21, "5": 19, "6": 4}, "O": {"2": 3, "3": 55, "4": 8}}, "structure_before_relaxing_made_from_the_r2scan_host": {"lattice_angstrom": [[10.424, -0.027, -0.093], [-0.027, 10.313, 0.183], [-0.093, 0.183, 10.787]], "positions_angstrom": {"Al1": [9.85, 7.89, 7.23], "Al2": [8.38, 10.27, 3.46], "Al3": [8.18, 6.14, 5.24], "Al4": [0.93, 5.05, 7.98], "Al5": [5.69, 5.9, 3.45], "Al6": [1.79, 2.8, 6.66], "Al7": [2.08, 7.62, 9.2], "Al8": [0.08, 8.21, 1.06], "Al9": [9.79, 3.28, 1.02], "Al10": [8.71, 2.98, 4.95], "Al11": [10.12, 2.55, 9.22], "Al12": [8.47, 6.77, 2.45], "Al13": [3.24, 4.98, 10.33], "Al14": [7.33, 9.26, 1.21], "Al15": [2.07, 2.69, 1.3], "Al16": [3.7, 8.1, 3.71], "Al17": [0.57, 10.31, 8.27], "Al18": [4.55, 8.71, 7.82], "Al19": [1.11, 3.77, 4.0], "Al20": [7.0, 4.53, 1.14], "Al21": [7.27, 2.22, 7.83], "Al22": [0.56, 6.94, 4.16], "Al23": [3.09, 0.66, 7.78], "Al24": [1.94, 8.87, 6.0], "Al25": [5.42, 0.74, 9.89], "Al26": [2.8, 9.81, 0.2], "Al27": [8.32, 0.25, 6.35], "Al28": [4.83, 7.76, 10.85], "Al29": [5.78, 5.76, 9.36], "Al30": [1.36, 9.85, 2.83], "Al31": [8.49, 5.01, 8.98], "Al32": [4.83, 2.98, 2.82], "Al33": [5.96, 4.3, 5.68], "Al34": [7.58, 2.14, 2.01], "Al35": [8.29, 9.9, 9.42], "Al36": [4.92, 10.07, 2.38], "Al37": [0.58, 5.84, 0.12], "Al38": [6.44, 8.54, 5.09], "Al39": [7.16, 7.53, 7.83], "Al40": [3.32, 6.19, 6.44], "Al41": [2.79, 5.4, 2.52], "Al42": [4.75, 3.17, 8.2], "Al43": [2.83, 1.24, 3.98], "O44": [5.56, 4.17, 3.92], "O45": [1.97, 10.01, 4.57], "O46": [4.52, 1.31, 3.33], "O47": [7.72, 4.46, 5.35], "O48": [6.88, 5.97, 2.14], "O49": [10.33, 3.52, 5.09], "O50": [4.58, 10.24, 8.76], "O51": [5.96, 8.41, 6.79], "O52": [3.22, 9.2, 2.4], "O53": [8.24, 1.85, 3.64], "O54": [3.39, 2.39, 7.51], "O55": [9.81, 0.73, 9.14], "O56": [4.82, 5.53, 5.99], "O57": [9.09, 9.28, 0.43], "O58": [5.7, 8.5, 1.32], "O59": [8.51, 8.28, 8.72], "O60": [3.24, 8.37, 10.4], "O61": [0.69, 3.5, 2.28], "O62": [7.19, 5.14, 10.3], "O63": [3.4, 7.29, 7.88], "O64": [0.7, 7.7, 10.39], "O65": [2.95, 3.34, 10.73], "O66": [8.33, 1.98, 6.3], "O67": [3.35, 9.64, 6.79], "O68": [8.52, 3.22, 8.68], "O69": [0.81, 8.07, 2.81], "O70": [9.85, 5.92, 7.98], "O71": [3.28, 3.71, 2.51], "O72": [7.43, 0.41, 7.87], "O73": [9.67, 6.57, 1.18], "O74": [8.33, 7.39, 6.39], "O75": [7.07, 5.76, 8.03], "O76": [0.75, 3.31, 8.11], "O77": [4.43, 4.73, 8.86], "O78": [4.77, 5.8, 0.14], "O79": [2.07, 4.93, 6.65], "O80": [6.86, 10.19, 10.44], "O81": [9.73, 9.74, 6.96], "O82": [2.08, 0.24, 9.22], "O83": [9.32, 6.28, 3.92], "O84": [8.41, 3.87, 1.92], "O85": [2.13, 5.55, 0.95], "O86": [8.74, 1.76, 0.73], "O87": [8.11, 8.49, 2.66], "O88": [1.13, 9.77, 0.95], "O89": [5.97, 3.09, 6.9], "O90": [7.7, 9.79, 5.05], "O91": [1.84, 5.76, 9.33], "O92": [1.09, 8.53, 7.98], "O93": [2.3, 2.68, 4.87], "O94": [6.9, 0.36, 2.12], "O95": [0.58, 2.12, 0.19], "O96": [2.08, 1.26, 2.37], "O97": [9.89, 4.59, 10.34], "O98": [0.5, 7.74, 5.73], "O99": [5.18, 9.02, 3.98], "O100": [2.96, 7.53, 5.2], "O101": [1.43, 1.04, 6.93], "O102": [5.89, 2.27, 9.2], "O103": [5.72, 7.63, 9.23], "O104": [1.58, 5.5, 3.81], "O105": [10.02, 0.15, 2.51], "O106": [4.37, 0.39, 0.47], "O107": [6.69, 6.85, 4.54], "O108": [6.06, 3.04, 1.57], "O109": [4.11, 6.49, 2.99], "Pb110": [10.08, 0.54, 0.66]}}, "gap_in_hse06_ev": 5.44, "gap_in_r2scan_ev": 4.34, "levels": [{"charges": "+1/0", "above_valence_edge_in_hse06_ev": 2.16, "below_conduction_edge_in_hse06_ev": 3.28, "above_valence_edge_in_r2scan_ev": 1.21}, {"charges": "0/−1", "above_valence_edge_in_hse06_ev": 1.56, "below_conduction_edge_in_hse06_ev": 3.88, "above_valence_edge_in_r2scan_ev": 0.79}, {"charges": "+1/−1", "above_valence_edge_in_hse06_ev": 1.86, "below_conduction_edge_in_hse06_ev": 3.58, "above_valence_edge_in_r2scan_ev": 1.0}], "vertical_levels": [{"from_charge": "+1", "to_charge": "0", "above_valence_edge_in_hse06_ev": 4.34, "below_conduction_edge_in_hse06_ev": 1.1}, {"from_charge": "0", "to_charge": "+1", "above_valence_edge_in_hse06_ev": 0.24, "below_conduction_edge_in_hse06_ev": 5.2}, {"from_charge": "0", "to_charge": "−1", "above_valence_edge_in_hse06_ev": 3.08, "below_conduction_edge_in_hse06_ev": 2.36}, {"from_charge": "−1", "to_charge": "0", "above_valence_edge_in_hse06_ev": 0.24, "below_conduction_edge_in_hse06_ev": 5.19}], "u_by_charge_in_hse06_ev": {"0": -0.6}, "states_in_hse06": [{"charge": "+1", "unpaired_electrons": 0, "lowest_of_the_charges_tried_at_fermi_levels": "below 1.86 eV", "formation_energy_in_r2scan_ev": 6.56, "correction_included_in_hse06_ev": 0.46, "bonds_of_the_added_Pb": "O at 2.05, O at 2.08, O at 2.08, O at 2.10, O at 2.13, O at 2.37 Å", "unpaired_electrons_tried_in_either_method": [0], "starts": {"HSE06": 1, "r²SCAN": 14}, "largest_force_ev_per_angstrom": 0.041, "relaxed_positions_of_atoms_that_moved_over_0.15_angstrom": {"Al9": [9.74, 3.51, 1.0], "Al30": [1.48, 9.74, 2.88], "O57": [9.1, 9.12, 0.4], "O86": [8.66, 2.02, 0.68], "O88": [1.28, 9.61, 1.0], "O95": [0.61, 2.37, 0.04], "O105": [10.07, 0.05, 2.7]}}, {"charge": "0", "unpaired_electrons": 1, "carriers": "on or beside the defect", "formation_energy_in_r2scan_ev": 7.77, "bonds_of_the_added_Pb": "O at 2.18, O at 2.22, O at 2.25, O at 2.29, O at 2.36 Å", "atoms_with_most_spin": [{"atom": "Pb110", "spin": 0.29}, {"atom": "O105", "spin": 0.18, "from_the_added_atom_angstrom": 2.3, "bonds": "Al at 1.75, Al at 1.87, Pb at 2.29 Å"}, {"atom": "O86", "spin": 0.17, "from_the_added_atom_angstrom": 2.2, "bonds": "Al at 1.75, Al at 1.81, Pb at 2.22 Å"}, {"atom": "O95", "spin": 0.13, "from_the_added_atom_angstrom": 2.2, "bonds": "Al at 1.82, Al at 2.00, Al at 2.00, Pb at 2.18 Å"}], "unpaired_electrons_tried_in_either_method": [1], "starts": {"HSE06": 1, "r²SCAN": 13}, "largest_force_ev_per_angstrom": 0.039, "relaxed_positions_of_atoms_that_moved_over_0.15_angstrom": {"Al2": [8.4, 9.64, 3.48], "Al8": [-0.05, 8.24, 0.64], "Al9": [9.77, 3.64, 1.01], "Al12": [8.6, 6.42, 2.32], "Al16": [3.39, 8.08, 3.69], "Al22": [0.66, 6.79, 4.31], "Al30": [1.45, 9.59, 2.9], "Al34": [7.48, 1.98, 2.19], "Al37": [0.71, 5.9, 0.03], "Al38": [6.21, 8.53, 5.11], "O45": [2.2, 9.9, 4.56], "O48": [6.74, 6.01, 2.07], "O49": [10.47, 3.41, 5.23], "O52": [3.24, 9.25, 2.24], "O53": [8.29, 2.19, 3.65], "O56": [4.91, 5.51, 6.17], "O57": [8.96, 9.17, 0.29], "O64": [0.65, 7.69, 10.12], "O69": [1.54, 7.81, 3.21], "O73": [10.02, 6.69, 1.26], "O80": [6.87, 10.34, 10.48], "O84": [8.64, 4.62, 1.93], "O86": [8.51, 2.36, 0.82], "O87": [8.1, 8.2, 2.49], "O88": [1.13, 9.48, 1.06], "O94": [7.17, 0.21, 2.19], "O95": [0.54, 2.46, 0.06], "O96": [1.96, 1.2, 2.31], "O97": [9.84, 4.84, 10.29], "O99": [5.01, 8.98, 3.93], "O100": [3.07, 7.48, 5.36], "O104": [1.58, 5.34, 3.9], "O105": [10.12, -0.34, 3.02], "O108": [6.15, 3.07, 1.73], "Pb110": [10.04, 0.76, 1.02]}}, {"charge": "−1", "unpaired_electrons": 0, "carriers": "on or beside the defect", "lowest_of_the_charges_tried_at_fermi_levels": "above 1.86 eV", "formation_energy_in_r2scan_ev": 8.56, "correction_included_in_hse06_ev": -0.13, "bonds_of_the_added_Pb": "O at 2.28, O at 2.32, O at 2.42, O at 2.51, O at 2.54 Å", "unpaired_electrons_tried_in_either_method": [0, 2], "starts": {"HSE06": 1, "r²SCAN": 20}, "largest_force_ev_per_angstrom": 0.017, "relaxed_positions_of_atoms_that_moved_over_0.15_angstrom": {"Al2": [8.42, 9.57, 3.5], "Al8": [-0.06, 8.28, 0.61], "Al9": [9.8, 3.67, 1.0], "Al12": [8.61, 6.43, 2.31], "Al16": [3.42, 8.06, 3.69], "Al19": [1.15, 3.62, 4.01], "Al20": [7.24, 4.35, 1.17], "Al22": [0.66, 6.78, 4.31], "Al24": [2.05, 8.78, 6.1], "Al30": [1.43, 9.53, 2.93], "Al34": [7.47, 1.96, 2.17], "Al37": [0.7, 5.94, 0.05], "Al38": [6.2, 8.5, 5.1], "O45": [2.22, 9.86, 4.57], "O48": [6.79, 5.89, 2.03], "O49": [10.47, 3.4, 5.23], "O52": [3.24, 9.24, 2.25], "O53": [8.33, 2.18, 3.61], "O56": [4.92, 5.47, 6.26], "O57": [8.9, 9.1, 0.25], "O64": [0.65, 7.72, 10.1], "O69": [1.61, 7.74, 3.21], "O73": [10.06, 6.75, 1.29], "O80": [6.87, 10.38, 10.49], "O84": [8.79, 4.69, 1.99], "O86": [8.32, 2.66, 0.79], "O87": [8.05, 8.18, 2.48], "O88": [1.11, 9.49, 1.09], "O90": [7.57, 9.68, 5.03], "O94": [7.17, 0.19, 2.2], "O95": [0.5, 2.52, 0.06], "O96": [1.94, 1.18, 2.32], "O97": [9.83, 4.91, 10.29], "O99": [5.02, 8.97, 3.92], "O100": [3.13, 7.47, 5.37], "O104": [1.58, 5.32, 3.92], "O105": [10.15, -0.55, 3.17], "O108": [6.12, 3.04, 1.79], "Pb110": [9.98, 0.81, 1.17]}}]}